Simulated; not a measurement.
{"formula": "NaSeH", "space_group": "R3m", "property": "spin–orbit splittings at the band edges", "method": {"name": "r²SCAN with spin–orbit coupling", "program": "dft", "known_error": "In our tests on 11 semiconductors with no atom heavier than tellurium, r²SCAN's split-off energies were typically 5% under the measured ones (in Carrier and Wei, arXiv:cond-mat/0403409), while its gaps are usually too narrow, and its spin splittings have had only one test against measurement (Sakano et al., arXiv:1205.3005)."}, "notes": ["The bands, and so the gap, were made self-consistent with spin–orbit coupling, with no atom moved.", "The remaining notes are on the crystal's structure and ground state.", "The gap in r²SCAN is typically 20 to 30% too narrow, by our tests."], "values": {"r²SCAN_gap_without_the_coupling_eV": 3.18, "r²SCAN_gap_with_the_coupling_eV": 3.06, "valence_top_at": "Γ", "conduction_bottom_at": "Γ", "valence_spin_splitting_meV": 0, "valence_spin_splitting_coefficient_α_eV_Å": "under 0.05", "conduction_spin_splitting_meV": 0, "conduction_spin_splitting_coefficient_α_eV_Å": 0.16}, "structure": {"cell": {"a": 4.633, "c": 9.366}, "sites": [["Na", "3a", 0, 0, 0], ["H", "3a", 0, 0, 0.3517], ["Se", "3a", 0, 0, 0.5087]], "relaxed_in": "r²SCAN", "starting_structure": "a calculated one from the Alexandria database"}, "ground_state": {"method": "r²SCAN", "program": "dft", "energy_above_hull_meV_per_atom": 0, "magnetic_order": "none"}, "notes_on_the_results": {"notes": ["Without the coupling, neither edge is a threefold level that lies clear of the other bands, so no split-off energy is given.", "Spins at the valence edge: the band's two branches lie within 1 meV of each other. Near Γ they have no splitting that is linear in k, or one with a coefficient under 0.05 eV Å.", "Spins at the conduction edge: the band's two branches lie within 1 meV of each other. Near Γ they part by 2αk, with a linear coefficient α of 0.16 eV Å across [0 0 1] and next to nothing along it. The spins circle round the point at right angles to k, in Rashba's pattern. Their component along any one axis makes up at most 50% of their squared length, with each direction of k weighted by its splitting squared. Rashba's pattern makes up 100% of the spins' squared length, with the same weights."]}, "run_times": {"this_property": ["r²SCAN+SOC single point with band energies (3 atoms, 175 k-points, with a search for the band edges over many further k-points): 7 s on 4 vCPUs (AMD EPYC)."]}}